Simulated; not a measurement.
{"material": "amorphous Ge₂Y₂O₇ on 4H-SiC", "family": "amorphous insulators on GaN and silicon carbide", "design": {"channel": "4H-SiC", "host": "Y", "guest": "Ge", "share": 0.5, "nitrogen": 0}, "what": "one cell of amorphous Ge₂Y₂O₇", "formula": "Y20Ge20O70", "method": "Quenched from the melt with the learned potential PET-MAD, which also gave the vibrations, and relaxed with its cell in r²SCAN (our DFT code). The gap with vibrations is from one snapshot, so its difference from the gap at rest is noisy. A gap is at Γ. It passes over one filled level for every 20 anions, and up to as many empty ones that are spread over fewer than ten atoms. The optical permittivity is from r²SCAN in VASP.", "check_against_measurements": {"summary": "Barriers for holes were compared with 18 photoemission values from three groups, mostly of simple oxides on GaN. A change of insulator within one group's values was 0.63 eV off, against 1.03 eV for predicting no change, but among the metal oxides alone it was hardly better than predicting no change. Barriers for electrons failed the same check (1.6 eV off, no better than no change), and oxynitrides, the interface's own dipole and the other properties are unchecked.", "properties": {"barrier for holes": {"bar": "missed, with an error in a change of 0.63 eV, where 0.5 was allowed and predicting no change gives 1.03", "least_change_taken_as_resolved": "0.65 eV"}}, "failed": {"barrier for electrons": "an error in a change of 1.63 eV, against a bar of 0.50 and 1.60 for predicting no change"}}, "known_limit": "Against 12 measured cases on GaN and SiC, ten of this method's conduction edges were within about 0.8 eV, as often high as low. MgO's was about 3 eV too low, and that of an oxide of Al and Ti 1.5 eV too high. So a change in the barrier for electrons between insulators was no better than predicting none.", "caveats": ["By our own rule, a cell is partly crystallised if its cations' strongest Bragg peak is over half a perfect crystal's. Glassy ones have 0.15 to 0.4 of it, and some lie between.", "The hybrid's gaps of these glasses can miss those of real films by about 2 eV either way. Silica's is 9.9 eV against a measured 8.9 (Afanas'ev and Stesmans, 2000), and MgO's barriers on GaN are 2.3 eV for holes and 0.1 for electrons, against a measured 1.2 and 2.8 (Supardan and colleagues, 2019)."], "quench_ps": 13.8, "partly_crystallised": false, "density_g_cm3": 4.262, "optical_permittivity_zz": 3.107, "gap_ev": {"r2scan": 3.884, "hse06": 4.982, "dielectric_dependent_pbe0": 6.429, "dielectric_dependent_pbe0_with_vibrations": 6.149}, "cations": {"Ge": {"anions_around": 4.1, "median_bond_angstrom": 1.757}, "Y": {"anions_around": 6.35, "median_bond_angstrom": 2.308}}, "largest_force_left_ev_angstrom": 0.058, "structure_from_learned_potential": {"lattice_angstrom": [[11.951, 0.0, 0.0], [0.0, 11.951, 0.0], [0.0, 0.0, 11.951]], "sites_fractional": [["Y", 0.8263, 0.7545, 0.9418], ["O", 0.2927, 0.449, 0.2051], ["O", 0.7843, 0.5213, 0.3032], ["Y", 0.1476, 0.885, 0.0968], ["Ge", 0.3515, 0.8479, 0.8498], ["Y", 0.5374, 0.4702, 0.5679], ["O", 0.2291, 0.5582, 0.8396], ["Ge", 0.461, 0.6584, 0.328], ["Ge", 0.8776, 0.9841, 0.0654], ["O", 0.7649, 0.0343, 0.412], ["Ge", 0.6695, 0.8725, 0.7373], ["O", 0.6043, 0.0072, 0.2162], ["O", 0.1146, 0.214, 0.7191], ["Ge", 0.0469, 0.3936, 0.0333], ["Ge", 0.5005, 0.2164, 0.5983], ["Ge", 0.2435, 0.5155, 0.5628], ["O", 0.4072, 0.4208, 0.8528], ["O", 0.7549, 0.2597, 0.2929], ["Ge", 0.0104, 0.4184, 0.5441], ["O", 0.7086, 0.7421, 0.7889], ["O", 0.692, 0.4994, 0.6727], ["O", 0.606, 0.4116, 0.222], ["O", 0.9684, 0.941, 0.4194], ["Y", 0.8475, 0.2322, 0.1294], ["O", 0.4416, 0.304, 0.497], ["O", 0.4694, 0.3456, 0.0494], ["Ge", 0.9994, 0.6396, 0.123], ["O", 0.1348, 0.849, 0.4942], ["O", 0.9682, 0.3982, 0.9096], ["O", 0.2503, 0.8164, 0.9476], ["O", 0.6654, 0.4673, 0.9659], ["O", 0.6639, 0.3896, 0.4653], ["O", 0.4814, 0.7729, 0.8603], ["O", 0.086, 0.6995, 0.0248], ["Y", 0.1271, 0.7107, 0.8425], ["Y", 0.6186, 0.1254, 0.3454], ["O", 0.39, 0.9851, 0.8491], ["O", 0.558, 0.6656, 0.2169], ["O", 0.901, 0.4557, 0.6387], ["O", 0.7461, 0.9187, 0.0493], ["Ge", 0.118, 0.9675, 0.4072], ["O", 0.1333, 0.8438, 0.7035], ["O", 0.9642, 0.8721, 0.041], ["O", 0.0368, 0.6834, 0.2588], ["Y", 0.5885, 0.0245, 0.0009], ["Y", 0.8287, 0.6312, 0.6998], ["O", 0.4939, 0.6486, 0.6237], ["O", 0.3207, 0.6763, 0.2983], ["Y", 0.3971, 0.3778, 0.3366], ["O", 0.5091, 0.1619, 0.8955], ["Ge", 0.5605, 0.2889, 0.1438], ["O", 0.8945, 0.1082, 0.9927], ["O", 0.0163, 0.2771, 0.5092], ["Ge", 0.3872, 0.129, 0.8216], ["O", 0.4785, 0.5293, 0.3982], ["O", 0.155, 0.9522, 0.2706], ["Y", 0.5676, 0.3378, 0.8787], ["O", 0.3519, 0.473, 0.6496], ["O", 0.8567, 0.6538, 0.1049], ["O", 0.1781, 0.3668, 0.9684], ["O", 0.59, 0.1216, 0.532], ["O", 0.1295, 0.4475, 0.6317], ["O", 0.6446, 0.9682, 0.8416], ["Ge", 0.7139, 0.396, 0.3336], ["O", 0.4327, 0.6141, 0.997], ["O", 0.7681, 0.3418, 0.8241], ["O", 0.4888, 0.2285, 0.2568], ["O", 0.7902, 0.9197, 0.6657], ["O", 0.948, 0.7523, 0.7872], ["Ge", 0.4867, 0.7789, 0.5576], ["Y", 0.1806, 0.5588, 0.2983], ["Y", 0.6963, 0.5517, 0.125], ["Y", 0.7731, 0.0836, 0.5889], ["O", 0.0586, 0.501, 0.1358], ["O", 0.5698, 0.8758, 0.6282], ["Ge", 0.0631, 0.1607, 0.593], ["Y", 0.0942, 0.1678, 0.9327], ["O", 0.5668, 0.314, 0.6873], ["Ge", 0.7733, 0.3759, 0.6778], ["O", 0.6586, 0.2068, 0.0718], ["Ge", 0.2311, 0.7989, 0.6004], ["O", 0.2081, 0.6557, 0.5586], ["O", 0.8044, 0.8207, 0.2999], ["O", 0.8811, 0.0378, 0.2081], ["Ge", 0.8548, 0.9548, 0.3305], ["Y", 0.6422, 0.8364, 0.1992], ["O", 0.357, 0.8475, 0.5427], ["Ge", 0.5151, 0.7341, 0.002], ["O", 0.251, 0.4553, 0.4314], ["O", 0.014, 0.5112, 0.431], ["O", 0.4999, 0.8642, 0.0683], ["O", 0.8327, 0.407, 0.0776], ["O", 0.311, 0.7563, 0.7392], ["O", 0.9583, 0.0617, 0.6213], ["O", 0.0267, 0.2629, 0.0943], ["Y", 0.404, 0.5981, 0.7926], ["O", 0.2741, 0.2021, 0.8705], ["O", 0.3933, 0.1524, 0.6764], ["O", 0.889, 0.7134, 0.5461], ["Y", 0.2333, 0.3705, 0.7826], ["Y", 0.8953, 0.6535, 0.3794], ["Ge", 0.8171, 0.4414, 0.9292], ["O", 0.1467, 0.0314, 0.0115], ["O", 0.5277, 0.7637, 0.4144], ["O", 0.7941, 0.2536, 0.6119], ["Y", 0.968, 0.866, 0.6235], ["O", 0.6579, 0.7099, 0.0285], ["O", 0.8453, 0.5775, 0.8802], ["O", 0.148, 0.0881, 0.4896], ["Y", 0.3316, 0.4621, 0.0273]]}, "structure_after_r2scan": {"lattice_angstrom": [[11.962, -0.171, 0.066], [-0.171, 12.031, -0.143], [0.066, -0.143, 11.782]], "sites_fractional": [["Y", 0.8354, 0.7521, 0.9465], ["O", 0.2875, 0.4415, 0.2063], ["O", 0.7861, 0.5264, 0.3083], ["Y", 0.1433, 0.8882, 0.0928], ["Ge", 0.3531, 0.8445, 0.8526], ["Y", 0.531, 0.4682, 0.5671], ["O", 0.2288, 0.5563, 0.8413], ["Ge", 0.4616, 0.647, 0.3276], ["Ge", 0.8741, 0.987, 0.0673], ["O", 0.7667, 0.0337, 0.4183], ["Ge", 0.6759, 0.8712, 0.7449], ["O", 0.6067, 0.0074, 0.2193], ["O", 0.1131, 0.2214, 0.7134], ["Ge", 0.045, 0.3946, 0.0267], ["Ge", 0.499, 0.2126, 0.5974], ["Ge", 0.2365, 0.521, 0.5647], ["O", 0.4073, 0.4185, 0.8493], ["O", 0.7642, 0.2652, 0.297], ["Ge", 0.0045, 0.4233, 0.5405], ["O", 0.7118, 0.7434, 0.7964], ["O", 0.684, 0.4994, 0.6748], ["O", 0.6163, 0.4099, 0.2223], ["O", 0.9727, 0.9326, 0.4153], ["Y", 0.8479, 0.2357, 0.1288], ["O", 0.437, 0.2999, 0.5013], ["O", 0.4705, 0.3466, 0.0537], ["Ge", 0.001, 0.6389, 0.1228], ["O", 0.1454, 0.8596, 0.4947], ["O", 0.969, 0.3972, 0.9007], ["O", 0.2524, 0.8114, 0.9527], ["O", 0.6685, 0.4629, 0.9688], ["O", 0.6631, 0.3897, 0.4688], ["O", 0.4831, 0.7734, 0.8593], ["O", 0.0727, 0.7046, 0.016], ["Y", 0.1283, 0.7061, 0.8375], ["Y", 0.6265, 0.1304, 0.3464], ["O", 0.3843, 0.9828, 0.8493], ["O", 0.5592, 0.6588, 0.2158], ["O", 0.8886, 0.4576, 0.6284], ["O", 0.7433, 0.9193, 0.0486], ["Ge", 0.1207, 0.9708, 0.4048], ["O", 0.1379, 0.8461, 0.7058], ["O", 0.9604, 0.8769, 0.0445], ["O", 0.0441, 0.6858, 0.2581], ["Y", 0.5886, 0.0248, 0.0074], ["Y", 0.8265, 0.6304, 0.6993], ["O", 0.4933, 0.6473, 0.6236], ["O", 0.3234, 0.6684, 0.2979], ["Y", 0.3791, 0.3638, 0.3399], ["O", 0.5053, 0.1616, 0.9019], ["Ge", 0.5605, 0.2897, 0.1465], ["O", 0.8926, 0.1079, 0.9919], ["O", 0.0163, 0.283, 0.5029], ["Ge", 0.3849, 0.1258, 0.8252], ["O", 0.4725, 0.5176, 0.3942], ["O", 0.1615, 0.9577, 0.2666], ["Y", 0.5657, 0.3374, 0.8785], ["O", 0.3444, 0.4752, 0.6472], ["O", 0.8585, 0.6539, 0.1125], ["O", 0.1779, 0.3668, 0.9647], ["O", 0.5876, 0.1187, 0.5309], ["O", 0.1186, 0.4591, 0.6356], ["O", 0.6375, 0.9742, 0.8397], ["Ge", 0.7184, 0.3991, 0.3367], ["O", 0.4358, 0.6119, 0.9944], ["O", 0.7643, 0.3417, 0.8178], ["O", 0.4912, 0.2284, 0.2617], ["O", 0.8015, 0.9234, 0.6832], ["O", 0.9507, 0.7504, 0.7861], ["Ge", 0.4931, 0.7767, 0.5595], ["Y", 0.1785, 0.5563, 0.2995], ["Y", 0.698, 0.553, 0.127], ["Y", 0.7677, 0.0796, 0.5991], ["O", 0.0633, 0.5052, 0.1287], ["O", 0.591, 0.8684, 0.6221], ["Ge", 0.0586, 0.168, 0.5858], ["Y", 0.0932, 0.1667, 0.9307], ["O", 0.571, 0.3115, 0.6851], ["Ge", 0.7594, 0.3736, 0.6685], ["O", 0.6585, 0.2057, 0.0767], ["Ge", 0.2363, 0.8032, 0.6002], ["O", 0.2099, 0.661, 0.5507], ["O", 0.8022, 0.8232, 0.2995], ["O", 0.8811, 0.0415, 0.2122], ["Ge", 0.8562, 0.9565, 0.3334], ["Y", 0.6388, 0.8361, 0.2048], ["O", 0.3683, 0.8509, 0.5516], ["Ge", 0.5201, 0.7324, 0.0005], ["O", 0.2415, 0.4528, 0.4339], ["O", 0.0124, 0.5153, 0.4275], ["O", 0.5024, 0.8604, 0.0714], ["O", 0.8396, 0.4076, 0.0747], ["O", 0.3094, 0.752, 0.7401], ["O", 0.9559, 0.0662, 0.6159], ["O", 0.0265, 0.2665, 0.0913], ["Y", 0.4019, 0.5967, 0.794], ["O", 0.2712, 0.1997, 0.8686], ["O", 0.3942, 0.1466, 0.6781], ["O", 0.8899, 0.7182, 0.548], ["Y", 0.2302, 0.369, 0.7788], ["Y", 0.8978, 0.6619, 0.3777], ["Ge", 0.8188, 0.4392, 0.9252], ["O", 0.1433, 0.0308, 0.0047], ["O", 0.5296, 0.7552, 0.4138], ["O", 0.7901, 0.2509, 0.6044], ["Y", 0.9714, 0.8688, 0.6286], ["O", 0.6611, 0.709, 0.0298], ["O", 0.8477, 0.5757, 0.8798], ["O", 0.1453, 0.0983, 0.4805], ["Y", 0.3335, 0.4585, 0.0291]]}, "run_times": ["r²SCAN and HSE06 on the channel's crystal in our DFT code (8 atoms): 8 s on 16 vCPUs (Intel Xeon).", "melt, quench and vibrations of the glass with PET-MAD, 6 runs (110 atoms): 1,279 to 2,156 s each on 4 vCPUs (AMD EPYC, Intel Xeon).", "r²SCAN relaxation of the glass in our DFT code, 6 runs (110 atoms): 194 to 451 s each on 16 vCPUs (AMD EPYC, Intel Xeon).", "levels of the glass in our DFT code, once with HSE06 and twice with dielectric-dependent PBE0, 6 runs (110 atoms): 304 to 824 s each on 16 vCPUs (AMD EPYC, Intel Xeon).", "melt and quench of the insulator on the channel with PET-MAD, 10 runs (279 atoms): 930 to 4,121 s each on 16 vCPUs (AMD EPYC).", "r²SCAN relaxation of the stack in our DFT code, 10 runs (375 atoms): 166 to 498 s each on 16 vCPUs (AMD EPYC, Intel Xeon)."]}